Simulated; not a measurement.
{"formula": "Pd15In4Bi", "space_group": "P4/mmm", "property": "optical response and colour of a metal", "method": {"name": "r²SCAN", "program": "dft", "known_error": "In our tests on 21 metals, its reflectance near 633 nm missed the measured one by 4 percentage points in the median, but by 19 to 28 in copper, TiN and AuAl₂, and in an earlier test by 38 in VN."}, "notes": ["The spectrum is that of independent particles, without local fields or spin–orbit coupling. The free electrons' damping isn't calculated, but taken as 0.1 eV. The transitions between bands are smeared by 0.1 eV, and their lifetimes, which would smooth peaks and dips, are left out.", "A reflectance is a flat surface's at normal incidence, and the colour is that of its mirror reflection in daylight. They and ε are means over polarisations. The film is free-standing and has that mean ε, and the sunlight is AM1.5G. The sphere is far smaller than the wavelength, and a value for a range is a mean over photon energy.", "The lowest plasmon is taken as the first energy at which ε₁ rises through zero with an ε₂ under 2, or under 5 if that zero is sharp."], "values": {"unscreened_plasma_energy_of_free_electrons_eV": 3.49, "least_unscreened_plasma_energy_over_polarisations_eV": 2.88, "polarisation_of_plasmon_and_onset": "across c", "lowest_plasmon_eV": null, "interband_onset_eV": null, "reflectance_percent": {"450 nm": 63, "550 nm": 64, "633 nm": 65, "650 nm": 65}, "permittivity_at_633_nm": {"ε1": -8.2, "ε2": 28}, "interband_ε2": {"0.5 eV": 55, "0.75 eV": 35, "1 eV": 34, "1.25 eV": 38, "1.5 eV": 40, "2 eV": 27, "3 eV": 11, "5 eV": 5.1}, "plasmonic_quality_−ε1/ε2_at_633_nm": 0.29, "colour_CIELAB": {"L*": 84, "a*": 0, "b*": 2, "C*": 2}, "sunlight_absorbed_by_an_opaque_piece_percent": 36, "daylight_through_a_10_nm_film_percent": 18, "width_of_hyperbolic_range_eV": 0.0, "absorption_of_a_small_sphere_in_water_um2_per_um3": {"400 to 700 nm": 15, "700 to 1350 nm": 3.6}, "mean_interband_ε2_from_800_to_2500_nm": 38}, "structure": {"cell": {"a": 4.02, "c": 20.066}, "sites": [["Pd", "1a", 0, 0, 0], ["Pd", "2e", 0, 0.5, 0.5], ["Pd", "2g", 0, 0, 0.2022], ["Pd", "2g", 0, 0, 0.4012], ["Pd", "4i", 0, 0.5, 0.104], ["Pd", "4i", 0, 0.5, 0.3025], ["In", "2h", 0.5, 0.5, 0.2049], ["In", "2h", 0.5, 0.5, 0.4013], ["Bi", "1c", 0.5, 0.5, 0]], "relaxed_in": "r²SCAN", "starting_structure": "a calculated one from the Alexandria database"}, "ground_state": {"method": "r²SCAN", "program": "dft", "energy_above_hull_meV_per_atom": 21, "magnetic_order": "none"}, "notes_on_the_results": {"notes": ["The free electrons' plasma energy is 3.49 eV (3.8 across c and 2.9 along c). The plasmon is given for light polarised across c, where the crystal conducts best. That polarisation's ε₁ first rises through zero at 0.83 eV, but with an ε₂ of 35 that is too damped to count as a plasmon. That polarisation has no plasmon up to 24 eV.", "For light polarised across c, the ε₂ of the transitions between bands is already over 1 at 0.3 eV, the lowest energy that is looked at, so no onset is given.", "At 633 nm, depending on the polarisation, it reflects 66% across c and 63% along c, a contrast of 3 points.", "The absorption of a small sphere of it in water has no strong, clear peak between 0.5 and 5 eV, but rises to 93 μm² per μm³ by 5 eV. The sphere's plasmon needs ε₁ near −3.5 and a small ε₂.", "From 7.15 eV to 7.33 eV, ε₁ is negative for one polarisation and positive for another, and that is the widest of several such stretches. But to count as hyperbolic it has to be larger in size than ε₂ in both, and no such range is 0.05 eV wide. Within that stretch it comes nearest at 7.22 eV, where ε is 0.05 + 3.4i across c and −0.05 + 3.5i along c."]}, "run_times": {"this_property": ["r²SCAN single point with independent-particle optics (20 atoms, 256 k-points, 128-point k-mesh for the optics, 344 bands, k·p interpolation between the k-points): 1.7 min on 16 vCPUs (AMD EPYC)."]}}